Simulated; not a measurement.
{"formula": "NiTiO3", "space_group": "R-3", "property": "the optical frequencies, with the atoms that move in each", "method": {"name": "lattice dynamics at Γ, starting from the crystal as relaxed in BEEF-vdW", "program": "VASP 6.6.1", "run_in": "BEEF-vdW", "as_run": ["VASP calculated the vibrations at Γ from displacements in BEEF-vdW, for the relaxed crystal, in its magnetic order."], "in_general": "The harmonic frequencies at the zone centre of the primitive cell are calculated in the ground state's own method and magnetic order, for a metal or an insulator. They leave out the longitudinal shift, anharmonicity and the rest of the zone, so they can't show that a crystal is stable. Against 15 or more crystals' measurements, r²SCAN's and HSE06's highest frequency was typically 2 or 3% off, more if soft. Our DFT code gives the force constants, or VASP the forces on displaced atoms, from which our own scripts take them. The scripts impose the crystal's symmetry and the acoustic sum rule, and find the modes."}, "notes": ["VASP calculated the vibrations at Γ from displacements in BEEF-vdW, for the relaxed crystal, in its magnetic order."], "structure": {"cell": {"a": 5.085, "c": 13.942}, "sites": [["Ni", "6c", 0, 0, 0.151], ["Ti", "6c", 0, 0, 0.3579], ["O", "18f", 0.0148, 0.699, 0.2532]], "relaxed_in": "BEEF-vdW", "starting_structure": "a measured one from the Crystallography Open Database"}, "values": {"lowest_optical_vibration_at_Γ_in_cm⁻¹": 175, "highest_vibration_at_Γ_without_the_longitudinal_shift_in_cm⁻¹": 650}, "notes_on_the_results": {"notes": ["Optical vibrations at Γ in cm⁻¹, each with the element that has the largest share of its kinetic energy: 175 (85% Ni), 209 (×2, 91% Ni), 217 (×2, 46% Ti), 225 (84% Ti), 263 (55% Ni), 271 (×2, 93% O), 279 (×2, 78% O), 303 (×2, 50% O), 341 (57% O), 371 (99% O), 396 (×2, 94% O), 430 (×2, 71% O), 431 (99% O), 443 (75% O), 508 (×2, 86% O), 564 (×2, 85% O), 634 (96% O), 650 (98% O). In a polar crystal these are the transverse frequencies.", "Each element's frequency in cm⁻¹, if one of its atoms moved in every primitive cell, all in step, with the other atoms held, as a root mean square over sites and directions: Ni 206, Ti 315 and O 426. The root mean square of all the frequencies at Γ, with the three acoustic ones as zero, is 370 cm⁻¹."]}, "run_times": {"this_calculation": ["VASP, BEEF-vdW forces in one displaced cell for Γ phonons, 10 runs (10 atoms, 6×6×6 k-mesh, spin-polarised): 5.9 to 8.6 min each on 16 vCPUs, summing to 71 min."]}}